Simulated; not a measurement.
{"step": "CH2CC* + O* → CHCC* + OH*", "face": "Ni(111)", "about": "Part of a network of reactions for the thermal atomic layer deposition of Ni on itself. The slab was cut from the crystal at rev-vdW-DF2's lattice (a = 3.497 Å), and is 6.1 Å thick, with its lowest 50% of atoms held. It's a magnet in rev-vdW-DF2, with up to 0.7 μB on an atom, and the learned potentials that proposed its structures take no spin. In rev-vdW-DF2's tests of this slab with Cl, CO and an adatom, a finer k-mesh than the energies' moved an energy of adsorption by up to 0.01 eV (0.8%), a wider cell (where the site was the same) by 0.007 eV (0.4%), and more held layers by 0.01 eV (0.6%), where the percentages are of those energies' mean size. r²SCAN+rVV10 makes the clean slab a stronger magnet than rev-vdW-DF2 does (0.81 μB an atom against 0.65), and can stand apart on it: counted from CH₄ and H₂, it puts a C atom 0.48 eV higher, against at most 0.13 on the pure metals without spin.", "method": "Plane-wave PAW DFT in our DFT code. rev-vdW-DF2 made the structures and vibrations, from starts that learned potentials proposed, and r²SCAN+rVV10, optB88-vdW and RPBE are single points on those structures. optB88-vdW is close kin to rev-vdW-DF2, so their agreement shows little, and RPBE has no dispersion, so it binds large fragments too weakly. A star marks what is adsorbed. Each fragment is alone in its cell on a clean face, where a film that grows is crowded and rough. Energies are electronic, with no zero-point energy unless they say so. The slab is Ni64, with its lowest 32 atoms held, in a cell of 0.85 nm² by 22.5 Å, with a dipole correction. Its k-mesh is 2×2 shifted for structures and 3×3 shifted for energies, which are extrapolated from a Gaussian smearing of 0.2 eV. Each energy had a search for lower electronic states. rev-vdW-DF2's also tested for a magnet, and the other methods have spin only where it found one. Wavenumbers are with the slab held still, so by the reduced mass the stretch of a bond to one of its atoms is too low, by up to about half where that atom is much the lighter. Reactants and products are each at their lowest found, and apart, from runs that aren't among those timed here. Atoms count as bonded within 1.22 times the sum of their covalent radii plus 0.1 Å, and hollows of different stacking aren't told apart.", "search": "The learned potential PET-MAD began 18 scans and 40 guesses with the bonds half made, and refined the lowest, which it also tried at 24 other places. Another learned potential climbed from 32 copies of the lowest tops. DFT tried 3 of the lowest paths, and a lower one may exist. Moves between sites and conformers are taken to be faster than the step. One calculator jumped between all these structures, which is the likely cause of any warning on its trajectory's energy.", "known_errors": ["Against 15 barriers of small molecules on Ru, Rh, Ir and NiAl, derived from measurements (three are those of functionals that match molecular beams, one of them RPBE), the mean absolute error was 0.41 eV (46% of the mean size) in rev-vdW-DF2, 0.50 (55%) in r²SCAN+rVV10, 0.35 (39%) in optB88-vdW and 0.16 (18%) in RPBE. On average rev-vdW-DF2 put the 7 from the gas 0.56 eV (77%) too low, the 5 splittings on the surface 0.29 eV (31%) too low and the 3 recombinations 0.28 eV (22%) too high. In rev-vdW-DF2, 29 differences between them of over 0.2 eV (0.87 on average) were 58% off, and 86% had the right sign. So rev-vdW-DF2 missed our pass mark (0.2 eV and 25%, with differences under 50% off and 85% right in sign). RPBE met it. Trends between faces are barely tested. No measured case had a halogen, a precursor or a large ligand, or was on Mo or a silicide.", "A random 162 steps were searched again on PET-MAD alone, about three times as hard and from another seed. In rev-vdW-DF2 its top was over 0.1 eV lower (about 14% of a typical barrier) in 24, and that much higher in 11. Only 10 of the lower ones were converged saddles that lead to the products, and those were at most 0.5 eV lower.", "As a test of the program alone, VASP made r²SCAN+rVV10 single points on the same structures for 1099 steps of smaller fragments without spin. Its barriers differed from our DFT code's by a mean 0.004 eV (0.6% of their mean size), and by at most 0.03."], "outcome": "The top is a saddle that was converged on DFT's forces, with a negative curvature along its mode. DFT relaxations from its two sides gave the structures before and after it. Those could stop at 0.05 eV/Å, so either may be a shelf and no true minimum.", "top_above_the_reactants_eV": {"rev-vdW-DF2": 1.35, "r²SCAN+rVV10": 1.28, "optB88-vdW": 1.37, "RPBE": 1.4, "range": "0.12 eV, 9% of their mean size (0.09 eV without RPBE)"}, "reaction_energy_eV": {"rev-vdW-DF2": 0.39, "r²SCAN+rVV10": 0.27, "optB88-vdW": 0.41, "RPBE": 0.5, "range": "0.23 eV, 59% of their mean size (0.14 eV without RPBE)", "signs": "agree"}, "rates": {"about": "By transition-state theory, at kT/h over the highest in free energy of the top and the two sides, with no tunnelling, diffusion or count of equivalent paths. Where two fragments meet, a constant is per site, and is to be multiplied by both coverages. The adsorbate's atoms vibrate harmonically on a rigid slab, with imaginary modes and those under 50 cm⁻¹ raised to that, which understates the entropy of what is loosely bound.", "°C": [200, 300, 400], "forward": {"rev-vdW-DF2_zero_point_change_to_the_top_eV": -0.18, "rev-vdW-DF2_prefactor_over_the_top_at_300_°C_per_s": "7.6e+12", "log10_rate_constant_per_s": {"rev-vdW-DF2": [0.3, 2.5, 4.1], "r²SCAN+rVV10": [1.1, 3.2, 4.7], "optB88-vdW": [0.1, 2.4, 4.0], "RPBE": [-0.3, 2.1, 3.7], "range": [1.4, 1.1, 1.0], "range_without_RPBE": [1.0, 0.8, 0.7]}}, "backward": {"rev-vdW-DF2_zero_point_change_to_the_top_eV": -0.14, "rev-vdW-DF2_prefactor_over_the_top_at_300_°C_per_s": "7.3e+12", "log10_rate_constant_per_s": {"rev-vdW-DF2": [4.1, 5.7, 6.7], "r²SCAN+rVV10": [3.6, 5.3, 6.4], "optB88-vdW": [4.1, 5.6, 6.7], "RPBE": [4.7, 6.2, 7.2], "range": [1.1, 0.9, 0.8], "range_without_RPBE": [0.5, 0.4, 0.3]}}}, "in_rev-vdW-DF2": {"apart": {"CH2CC*": "C to 3 Ni (×2); C to 1 Ni", "O*": "O to 3 Ni", "CHCC*": "C to 3 Ni; C to 2 Ni (×2)", "OH*": "O to 3 Ni"}, "along_the_path": {"before": {"eV_against_the_top_on_the_structures_mesh": -1.38, "parting_C3–H5_Å": 1.09, "forming_H5–O6_Å": 2.52, "bonded": "C to 3 Ni (×2); C to 1 Ni; O to 3 Ni"}, "top": {"eV_against_the_top_on_the_structures_mesh": 0.0, "parting_C3–H5_Å": 1.55, "forming_H5–O6_Å": 1.15, "bonded": "C to 3 Ni (×2); C to 1 Ni; O to 3 Ni"}, "after": {"eV_against_the_top_on_the_structures_mesh": -0.9, "parting_C3–H5_Å": 4.15, "forming_H5–O6_Å": 0.97, "bonded": "C to 3 Ni; C to 2 Ni (×2); O to 3 Ni"}}, "at_the_top": {"bonds_to_the_slab_Å": {"C1–Ni(s)": [1.84, 1.92, 1.93], "C2–Ni(s)": [2.1, 2.16, 2.29], "C3–Ni(s)": [1.98], "O6–Ni(s)": [1.91, 1.91, 2.08]}, "own_bonds_Å": {"C1–C2": 1.35, "C2–C3": 1.35, "C3–H4": 1.09, "H5–O6": 1.15}, "bader_charge_e": -1.35, "bader_charges_e": {"C1": -0.37, "C2": -0.36, "C3": -0.2, "H4": 0.09, "H5": 0.48, "O6": -1.0}, "work_function_eV": {"clean": 5.33, "with_it": 5.16}, "d_band_centre_of_the_bonded_atoms_when_clean_eV": -1.46, "moment_of_the_cell_μB": {"clean": 41.45, "with_it": 40.29}, "largest_move_of_a_slab_atom_Å": 0.18, "wavenumbers_cm-1": "1189i 149 236 313 321 330 366 408 450 490 512 632 893 1028 1042 1261 1609 3047", "structure_Å": "C1 0.00 0.00 1.26; C2 -0.17 1.28 1.66; C3 -0.19 2.56 2.10; H4 0.42 2.94 2.93; H5 -1.45 3.43 1.88; O6 -2.25 4.05 1.33; Ni(s) 0.02 -1.49 0.18; Ni(s) -1.30 0.68 0.00; Ni(s) 1.32 0.67 0.03; Ni(s) 0.08 2.81 0.16; Ni(s) -2.53 2.77 -0.04; Ni(s) -3.69 4.94 0.13; Ni(s) -1.17 4.97 0.05"}}, "run_times": ["a search for a fragment's poses with the learned potential PET-MAD (69 atoms): 348 s on 16 vCPUs (AMD EPYC).", "a search for a step's saddles with the learned potential PET-MAD (70 atoms): 1,885 s on 16 vCPUs (Intel Xeon).", "rev-vdW-DF2 search for a saddle and its ends in our DFT code, with the learned potential PET-MAD choosing the steps (70 atoms): 1,317 s on 16 vCPUs (AMD EPYC).", "rev-vdW-DF2 relaxation of a slab in our DFT code (64 atoms): 78 s on 16 vCPUs (AMD EPYC).", "rev-vdW-DF2 single point on a slab in our DFT code, with a search for lower electronic states, 3 runs (64 to 70 atoms): 145 to 237 s each on 16 vCPUs (AMD EPYC, Intel Xeon).", "r²SCAN+rVV10 single point on a slab in our DFT code, with a search for lower electronic states, 2 runs (64 to 70 atoms): 550 to 1,361 s each on 16 vCPUs (Intel Xeon).", "optB88-vdW single point on a slab in our DFT code, with a search for lower electronic states, 2 runs (64 to 70 atoms): 158 to 517 s each on 16 vCPUs (AMD EPYC, Intel Xeon).", "RPBE single point on a slab in our DFT code, with a search for lower electronic states, 2 runs (64 to 70 atoms): 154 to 316 s each on 16 vCPUs (AMD EPYC, Intel Xeon).", "searches for saddles and their ends with a learned potential, and not DFT (70 atoms): 10 s on one shared H100.", "rev-vdW-DF2 force constants of an adsorbate by finite differences in our DFT code (70 atoms): 1,153 s on 16 vCPUs (Intel Xeon)."]}